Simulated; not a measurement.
{"formula": "Y3Rh2PtIn3", "space_group": "P-62m", "property": "Bader charges", "method": {"name": "r²SCAN, with Bader's analysis of the density", "program": "our DFT code", "known_error": "In our tests on over 100 crystals, our DFT code's and VASP's mean charges of an element differed by 0.01 e in the median, and by about 0.3 e at most, in perchlorates, where our DFT code's match a calculation with all the electrons."}, "notes": ["A Bader charge is not an oxidation state: in a salt it's usually smaller, and in an alloy it also counts how the atoms share the space.", "Our own script averages the atoms' charges, and gives any maximum of the density on a bond between two like atoms of a non-metal or metalloid to those atoms.", "Electrons between the atoms, as in an electride, count as an atom's unless the density has a maximum there.", "The values leave out spin–orbit coupling."], "values": {"mean_charges_e": {"Y": 1.68, "Rh": -1.67, "Pt": -1.65, "In": -0.02}, "mean_basin_volumes_Å3": {"Y": 15.7, "Rh": 27.1, "Pt": 25.5, "In": 21.9}}, "structure": {"cell": {"a": 7.513, "c": 3.932}, "sites": [["Y", "3f", 0.4067, 0, 0], ["Rh", "2d", "1/3", "2/3", 0.5], ["Pt", "1a", 0, 0, 0], ["In", "3g", 0.7397, 0, 0.5]], "relaxed_in": "r²SCAN", "starting_structure": "a calculated one from the Open Quantum Materials Database"}, "ground_state": {"method": "r²SCAN", "program": "our DFT code", "energy_above_hull_meV_per_atom": 28, "magnetic_order": "none"}, "run_times": {"this_property": ["Our DFT code, r²SCAN single point with Bader charges (9 atoms, 637 k-points): 45 s on 4 vCPUs (AMD EPYC)."]}}